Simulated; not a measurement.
{"formula": "HfOS", "space_group": "P2_13", "property": "point defect", "of": {"defect": "interstitial H"}, "method": {"name": "r²SCAN supercell at one k-point, searched from several starting structures in PBEsol, corrected for its size, and set against HSE06's band edges", "program": "VASP 6.6.1, with our DFT code for the band edges and the permittivity, and pydefect 0.10.1 for the correction", "known_error": "Hydrogen's levels were 0.07 eV from measured ones on average in eight semiconductors, though in wide gaps it came out deep where a shallow state is also seen; formation energies were 0.5 eV off for Schottky and Frenkel pairs, nearly all in halides, and a like calculation of neutral oxygen vacancies was 0.8 eV off."}, "notes": ["Charges from +1 to −1 were calculated, in a supercell of 48 atoms whose images lie 9.8 Å apart. There, at one mean-value k-point, away from Γ, VASP relaxed eleven defect structures with PBEsol, and then, with r²SCAN, the best at each charge that the defect held. A relaxation stops, often at its first step in the second functional, once it is predicted to gain under 4 meV more in the first or 8 meV in the second, and that gain is counted. One that runs out of steps may have up to 50 meV left. The size correction (after Kumagai and Oba) uses a static permittivity of 15.4.", "Only its likeliest places were calculated, so a lower one may have been missed. Only the nearest neighbours are listed, so longer bonds may be left out. HSE06 often makes so wide a gap too narrow, by a few tenths of an eV or, in the widest, by over 2 eV, so levels may lie further from one edge or both than is given, and one just inside the true gap may be missed. The edges' error also passes into the formation energies of charged states, and of those with a shallow or localised carrier.", "The remaining notes are on the crystal's structure and ground state.", "The gap in r²SCAN is typically 20 to 30% too narrow, by our tests.", "With spin–orbit coupling a gap in r²SCAN is usually too narrow, so it needn't be nearer the real one than the gap without."], "caution": "The crystal's structure or ground state is in some doubt; see the notes after the results.", "structure": {"cell": {"a": 5.681}, "sites": [["Hf", "4a", 0.32, 0.32, 0.32], ["O", "4a", 0.9048, 0.9048, 0.9048], ["S", "4a", 0.5812, 0.5812, 0.5812]], "relaxed_in": "r²SCAN", "starting_structure": "a calculated one from the Materials Project"}, "values": {"host_band_gap_eV": 4.01, "stable_charges": [1, -1], "transition_levels": [{"charges": "+1/-1", "above_valence_band_eV": 2.84, "below_conduction_band_eV": 1.17}], "formation_energy_with_fermi_level_at_valence_band_top_eV": {"+1": -0.27, "0": 3.2, "-1": 5.41}, "formation_energy_with_fermi_level_in_mid_gap_eV": 1.74, "growth_for_these_energies": {"favours_the_defect": "most", "chemical_potentials_from_elements_at_0_K_eV": {"H": -0.71}, "in_equilibrium_with": ["H₂ gas at 1000 K and 1 bar"]}}, "ground_state": {"method": "r²SCAN", "program": "our DFT code", "energy_above_hull_meV_per_atom": 0, "magnetic_order": "none"}, "notes_on_the_results": {"notes": ["Aligned by the mean electrostatic potential, HSE06's valence-band top lies 0.40 eV below r²SCAN's, and its conduction-band bottom 0.33 eV above r²SCAN's, whose gap is 3.28 eV with the supercell's settings. These values leave out spin–orbit coupling, which narrows the ground state's gap by 0.11 eV. Unless it is said below, a deep level stays put while those edges move, so its depth changes by that edge's shift.", "The level (+1/−1) takes more than one electron at once (negative U), and there the charge 0 lies 0.63 eV higher.", "At a charge of +1, it has 1 O at 1.00 Å. At a charge of −1, it has 2 Hf at 1.82 to 1.93 Å, 1 O at 2.02 Å and 1 S at 2.12 Å.", "H₂ is taken as no richer than at 1000 K and 1 bar, and all else is at 0 K. Steam and hydrogen's other gaseous compounds are counted only as solids at 0 K, so in a crystal that hydrogen reduces easily the true formation energy is higher. With the Fermi level less than 0.27 eV above the valence-band top its energy is below zero, so it would form until it had pushed the Fermi level back.", "The remaining notes are on the crystal's structure and ground state.", "Learned potentials relaxed some other structures of this formula and put them higher, and DFT didn't calculate them, so one may still be lower."]}, "run_times": {"this_property": ["Our DFT code, r²SCAN single point (12 atoms, 54 k-points): 14 s on 4 vCPUs (Intel Xeon).", "Our DFT code, HSE06 single point with band energies (12 atoms, 32 k-points, bands at 2 k-points): 25 s on 16 vCPUs (AMD EPYC).", "Our DFT code, r²SCAN single point with band energies (12 atoms, 5×5×5 k-mesh, bands at 4 k-points): 9 s on 4 vCPUs (AMD EPYC).", "Our DFT code, r²SCAN DFPT Γ-point phonons, permittivity and Born charges with their ground state (12 atoms, 54 k-points, further k-points of its own for the field's response): 19 s on 16 vCPUs (AMD EPYC).", "pydefect, finite-size charge corrections, 14 runs: 2 to 4 s each on 4 vCPUs, summing to 39 s.", "Its runs, timed or not, include those on the perfect crystal, and any on an element, but not those behind its hull of competing phases."]}}